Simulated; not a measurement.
{"formula": "Sr3AlBi3", "space_group": "Cmce", "property": "band gap", "method": {"name": "HSE06, without phonons or spin–orbit coupling, but for the values that name the coupling", "program": "dft", "known_error": "In our tests on 56 compounds of Tl, Pb or Bi, HSE06 without spin–orbit coupling missed the measured gap by 0.5 eV on average, and was usually too wide."}, "notes": ["The change that spin–orbit coupling makes to the gap is from HSE06 made self-consistent with it.", "The gap with the coupling is the one to compare with measurement.", "In our tests on 16 gaps under 4 eV, HSE06 with the coupling was 0.2 eV narrower than measured on average, and it can be 1 eV narrower in an ionic crystal.", "The remaining notes are on the crystal's structure and ground state.", "The ground state's band edges weren't searched for again with spin–orbit coupling, so its gap with that may be too wide. The ground state's two gaps alone don't show whether spin–orbit coupling has inverted the bands."], "caution": "Some of these results are doubtful; see the notes after them.", "structure": {"cell": {"a": 20.786, "b": 7.015, "c": 13.757}, "sites": [["Sr", "8f", 0, 0.1924, 0.1441], ["Sr", "16g", 0.1755, 0.1995, 0.8716], ["Al", "8d", 0.4135, 0, 0], ["Bi", "8f", 0, 0.2143, 0.3897], ["Bi", "16g", 0.1612, 0.2146, 0.6242]], "relaxed_in": "r²SCAN+rVV10", "starting_structure": "a calculated one from the Alexandria database"}, "values": {"band_gap_eV": 0.79, "gap_type": "direct", "valence_top_at": "Γ", "conduction_bottom_at": "Γ", "least_direct_gap_eV": 0.79, "band_gap_with_spin_orbit_eV": 0.19, "least_direct_gap_with_spin_orbit_eV": 0.19}, "ground_state": {"method": "r²SCAN+rVV10", "program": "dft", "energy_above_hull_meV_per_atom": 0, "band_gap_eV": 0.61, "band_gap_with_spin_orbit_eV": 0.09, "magnetic_order": "none"}, "notes_on_the_results": {"notes": ["In so narrow a gap the coupling may have inverted the bands, which this calculation doesn't check."]}, "run_times": {"this_property": ["HSE06 single point with band energies, 2 runs (28 atoms, bands at 2 k-points): 37 s (6 k-points) and 41 s (12 k-points) on 32 vCPUs (AMD EPYC).", "HSE06+SOC single point (28 atoms, 12 k-points): 4.2 min on 32 vCPUs (AMD EPYC).", "HSE06+SOC single point with band energies, 2 runs (28 atoms, 12 k-points, bands at 4 k-points): 31 to 36 min each on 8 vCPUs (Intel Xeon).", "Together these used 12 vCPU-hours."]}}